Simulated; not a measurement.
{"formula": "NbNiIrAl", "space_group": "I-4m2", "property": "electric field gradients and quadrupole couplings", "method": {"name": "r²SCAN", "program": "our DFT code", "known_error": "These runs use our DFT code's usual PAW data, as the ground state did."}, "notes": ["The gradients are for atoms at rest. Vzz is the tensor's principal value of largest size. A coupling is the size of eQVzz/h, for the isotope's tabulated quadrupole moment Q (Stone, IAEA, INDC(NDS)-0833, 2021).", "Spin–orbit coupling is left out, which can move the gradients at and beside Ir. In our tests it moved some heavy elements' by next to nothing, and Bi's in Bi₂Se₃ by over half.", "The gradients are those of the magnetic state, whose order, uneven filling of the orbitals or slight distortion can give a site a gradient or an asymmetry that the structure's symmetry forbids. Where it makes a site's atoms differ, the largest is given. An NQR line leaves out the hyperfine field of that order, which would split it.", "The remaining notes are on the crystal's structure and ground state.", "r²SCAN can give a metal moments that are too large, or that the real one lacks, and can choose the wrong order."], "caution": "Some of these results are doubtful; see the notes after them.", "structure": {"cell": {"a": 4.077, "c": 6.885}, "sites": [["Nb", "2a", 0, 0, 0], ["Ni", "2c", 0, 0.5, 0.25], ["Ir", "2d", 0, 0.5, 0.75], ["Al", "2b", 0, 0, 0.5]], "relaxed_in": "r²SCAN", "starting_structure": "a calculated one from the Alexandria database"}, "values": {"sites": {"Nb": {"Vzz_1e21_V_per_m2": 3.27, "asymmetry": 0.0, "isotope": "93Nb", "quadrupole_coupling_size_MHz": 25.3, "highest_NQR_line_MHz": 4.22}, "Ni": {"Vzz_1e21_V_per_m2": -6.99, "asymmetry": 0.0, "isotope": "61Ni", "quadrupole_coupling_size_MHz": 27.4, "highest_NQR_line_MHz": 13.7}, "Ir": {"Vzz_1e21_V_per_m2": -7.15, "asymmetry": 0.0, "Vzz_axis": "along c", "isotope": "191Ir", "quadrupole_coupling_size_MHz": 141, "highest_NQR_line_MHz": 70.6}, "Al": {"Vzz_1e21_V_per_m2": 1.42, "asymmetry": 0.0, "isotope": "27Al", "quadrupole_coupling_size_MHz": 5.02, "highest_NQR_line_MHz": 1.5}}}, "ground_state": {"method": "r²SCAN", "program": "our DFT code", "energy_above_hull_meV_per_atom": 56, "magnetic_order": "ferromagnetic"}, "notes_on_the_results": {"notes": ["By Löwdin's projections in our DFT code, Ir's d orbitals hold 8.00 electrons, and dxy + dx²−y² − (dxz + dyz)/2 − dz² is −0.04, with z along the axis of Vzz. These counts move charge from anions to cations, so they compare only between sites with like neighbours, and to about 0.03 electron. A positive imbalance makes Vzz more positive, but uneven p orbitals, which aren't counted, often outweigh it.", "The gradient at Ir is less sure than the known error says.", "The gradient at Ni is less sure than the known error says. In our repeats of gradients over 0.3 × 10²¹ V/m² that passed our other checks, our DFT code's and VASP's sizes differed by over a quarter at 17 of 48 sites of Ni, against 4% of the sites of most other elements.", "At Nb, Ni and Al, a coarser mesh of k-points may change the gradient by up to a quarter, or by 0.04 × 10²¹ V/m² where it is small."]}, "run_times": {"this_property": ["Our DFT code, r²SCAN single point with electric field gradients (4 atoms, 18,000 k-points, spin-polarised): 1.9 min on 16 vCPUs (Intel Xeon).", "Our DFT code, r²SCAN single point with electric field gradients on a coarser k-mesh as a check (4 atoms, 6,912 k-points, spin-polarised): 4.2 min on 4 vCPUs (Intel Xeon).", "Our DFT code, r²SCAN single point (4 atoms, 3,888 k-points, spin-polarised): 83 s on 4 vCPUs (AMD EPYC).", "Together these used 54 vCPU-minutes."]}}